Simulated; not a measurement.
{"formula": "LaIrPdSn2", "space_group": "P4/nmm", "property": "Mössbauer parameters", "of": {"nucleus": "119Sn"}, "method": {"name": "r²SCAN", "program": "dft", "known_error": "In our tests its isomer shifts missed 27 measured ones by 0.12 mm/s on average, and its splittings were typically a quarter off, and too large for tin(II)."}, "notes": ["The parameters are for atoms at rest. Velocities are for the γ ray of 23.87 keV. The splitting has the sign of eQVzz, for the excited level's tabulated quadrupole moment Q of −132 mb (Stone, IAEA, INDC(NDS)-0833, 2021). A site's number counts its element's sites in the structure's order.", "The isomer shift is against CaSnO₃ or SnO₂, from the density at the nucleus by a straight line that is fitted to the measured shifts of 27 sites. How well it ranks similar crystals hasn't been tested.", "Spin–orbit coupling is left out, which can move the gradients at and beside Ir and Sn. In our tests it moved some heavy elements' by next to nothing, and Bi's in Bi₂Se₃ by over half."], "caution": "The crystal's structure or ground state is in some doubt; see the notes after the results.", "values": {"sites": {"Sn1": {"isomer_shift_mm_per_s": 1.76, "quadrupole_splitting_mm_per_s": 1.16, "Vzz_1e21_V_per_m2": -14.0, "asymmetry": 0, "Vzz_axis": "along c"}, "Sn2": {"isomer_shift_mm_per_s": 1.55, "quadrupole_splitting_mm_per_s": 0.33, "Vzz_1e21_V_per_m2": -3.97, "asymmetry": 0, "Vzz_axis": "along c (towards a neighbouring Pd)"}}, "mean_isomer_shift_mm_per_s": 1.66}, "structure": {"origin_choice": 2, "cell": {"a": 4.465, "c": 11.129}, "sites": [["La", "2c", 0.25, 0.25, 0.2395], ["Ir", "2a", 0.75, 0.25, 0], ["Pd", "2c", 0.25, 0.25, 0.6372], ["Sn", "2b", 0.75, 0.25, 0.5], ["Sn", "2c", 0.25, 0.25, 0.8721]], "relaxed_in": "r²SCAN", "starting_structure": "a calculated one from the Open Quantum Materials Database"}, "ground_state": {"method": "r²SCAN", "program": "dft", "energy_above_hull_meV_per_atom": 29, "magnetic_order": "none"}, "notes_on_the_results": {"notes": ["By Löwdin's projections, Sn1's valence shell holds 1.38 s and 2.80 p electrons, of which the p orbital along the axis of Vzz holds 1.09 electrons, and the two across it 0.86 each on average; Sn2's valence shell holds 1.35 s and 2.90 p electrons, of which the p orbital along the axis of Vzz holds 1.00 electrons, and the two across it 0.95 each on average. These counts move charge from anions to cations, so they compare only between sites with like neighbours, and to about 0.03 electron. In our tests such counts followed large changes of a gradient, but not always those of about 10%. In a few test crystals an s electron was worth about +3.6 mm/s of shift, and a p electron −0.4.", "The remaining notes are on the crystal's structure and ground state.", "The crystal lies 29 meV per atom above another structure of this formula, one from OQMD in space group P2_1/m."]}, "run_times": {"this_property": ["r²SCAN single point with electric field gradients (10 atoms, 1,690 k-points): 40 s on 16 vCPUs (Intel Xeon).", "r²SCAN single point with electric field gradients (10 atoms, 784 k-points): 61 s on 4 vCPUs (Intel Xeon).", "r²SCAN single point (10 atoms, 384 k-points): 43 s on 4 vCPUs (Intel Xeon).", "Together these used 18 vCPU-minutes."]}}